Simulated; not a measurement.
{"defect": "a vacancy of O", "passivant": "2 H", "place": "0.0 Å into the amorphous SiO₂ from interface 1, relaxed Si₀.₂₅Ge₀.₇₅(001) under SiO₂", "stack": "SiO₂ on relaxed Si₀.₂₅Ge₀.₇₅(001)", "series": ["the passivants of one O vacancy (at O143, a vacancy of O) in a stack of SiO₂ on relaxed Si₀.₂₅Ge₀.₇₅(001), by the passivant", "2 H, at the vacancy that O143 leaves in a stack of SiO₂ on relaxed Si₀.₇₅Ge₀.₂₅(001), and in stacks of the same bonding, by the channel's share of Ge"], "model": "The clean cell has 212 atoms and is 11.2 × 11.2 Å in the plane. It repeats 18 Å of Si₀.₂₅Ge₀.₇₅ and 12 Å of amorphous SiO₂, with no vacuum. In the plane the Si₀.₂₅Ge₀.₇₅ has r²SCAN's lattice constant (a = 5.611 Å). The alloy is ordered, but its atoms that bond to the film's anions are all Si, and those that bear H are Ge. Its band edges are those of a 16-atom cell of another order, which in r²SCAN lay within 0.06 eV (about 10% of the gap) of the mean of six random 64-atom ones. The film is one small, fully bonded network of about 2.2 g/cm³, which stands in for the glass. The channel's atoms with one, two and three bonds to O number 5, 2 and 1 at interface 1, and 4, 3 and 2 at interface 2. The cell has the bonds of a model of SiO₂ on relaxed Si₀.₅Ge₀.₅(001). That is one of 48 networks that were annealed by switching bonds under a model of springs, with four H atoms on chosen sorts of site. The learned potential PET-MAD relaxed the lowest, and r²SCAN chose among eight for a low energy, a clean gap, a small field in the channel and a usual density. The cell was aged until 47 anneals and pushes with PET-MAD proposed nothing that r²SCAN put 0.01 eV lower. r²SCAN then relaxed its atoms and its period. A real interface has many local structures, and this is only one. The alloy's order has two planes of pure Ge and two of half Ge in turn, which a trend with depth will follow.", "method": "Plane-wave PAW DFT in our DFT code, with waves that fade out about a cutoff of 510 eV and end at 561, the one k-point (¼, ¼, ¼) and 0.01 eV of Gaussian smearing. The meta-GGA r²SCAN and the screened hybrid HSE06 each relaxed all the atoms, at a fixed lattice. The learned potential PET-MAD, which knows no charge, relaxed 48 starts of the bare defect and 54 with the passivant, and proposed their forms. Rough neutral single points, and then the relaxed states' orbitals, suggested which charges could be stable with the Fermi level between about -1.6 and 2.5 eV on HSE06's scale below. No charge past ±4 was tried, nor past ±2 in a cell that differs from the clean one only by an O atom or an added H. r²SCAN relaxed the likeliest forms, and any that were built by rule, with the charge +2, +1, 0, −1 or −2 when bare and +2, +1 or 0 with the passivant. In each charge that the bare defect or the passivated one held, it also relaxed any new form among the lowest two that another learned potential found from those forms and 32 or more distortions. For the bare and the passivated defect that search had two rounds, whose starts and forms are counted together, repeats included. The second had more and other distortions, and handed up to twice as many forms to r²SCAN. HSE06 relaxed the lowest of them, and further starts. Each charge's lowest state was then solved again with a free spin and a search for lower electronic states. A charge counts only if it stays at the defect, and its periodic images are removed by this study's own solution of Komsa and Pasquarello's model for layered dielectrics. The single points are only of the charges that HSE06 holds. So small a cell can't show a shallow level. A layer's band edges are calculated apart, in the same functional on a k-mesh, and lined up by the potential at its inner atoms. They are the bulk material's, and lack a thin layer's confinement, though a monolayer's are those of the lone sheet. A crystal's have r²SCAN's shift from spin–orbit coupling, which nothing else has, and a glass's lie in the tails of its bands. No energy has vibrations or temperature.", "known_errors": "Against 10 measured activation energies of H₂'s reaction with dangling bonds and of the H's loss, with zero-point terms, HSE06 was 0.35 eV off on average (16% of their size). That missed our marks, but beat predicting no change between like cases. The others' mean misses were: HISS 0.36 eV (17%), r²SCAN 0.39 eV (18%). At the Si and Ge of a channel, its barriers counted from H₂ in the gas were on average 0.33 eV too low (21%), and its energies to free an H atom 0.48 eV too high (18%). Some of the measured barriers count from H₂ dissolved in the oxide, which could move that first error by 0.1 eV (6%) either way. Those are all in Si, SiGe, SiC or SiO₂, and no other material's, passivant's or step's energy was checked. r²SCAN's anharmonic X–H stretches were on average 2.6% from 12 measured ones, some of them on free surfaces. That failed our check, as it did no better between like cases than predicting no change. Against 10 measured levels of dangling bonds at Si and SiC under SiO₂, HSE06 was 0.58 eV off on average (28% of the gap). That failed our check, as it did no better between like cases than predicting no change. On Si its +1/0 levels were on average 0.31 eV too low (28%), and its 0/−1 levels 0.13 eV too high (12%). On SiC those of a C adatom over a second-layer C, which may not be the measured centre, were 2.01 eV too high (62%). Against 46 measured levels of main-group defects in bulk crystals, placed in the middle of such stacks' channels, HSE06 gave a value for 43, and was 0.13 eV off on average (7% of the gap). That missed our marks, but beat predicting no change between like cases. Against 24 measured levels of transition metals placed likewise, HSE06 was 0.18 eV off on average (13% of the gap). That passed our check. Against 9 measured levels in insulators, which are less surely assigned, HSE06 gave a value for 7, and was 0.54 eV off on average (8% of the insulator's calculated gap), mostly too low. That missed our marks, but beat predicting no change between like cases. Against 36 measured valence offsets at insulators, HSE06 was 0.73 eV off on average (36% of their size), mostly too low. That missed our marks, but beat predicting no change between like cases. HSE06's isotropic hyperfine couplings were a median of 22% from 9 measured ones. That missed our marks, but beat predicting no change between like cases. This stack's HSE06 barrier for electrons from Si₀.₂₅Ge₀.₇₅ into amorphous SiO₂, as a mean over its interfaces, is 0.81 eV (26%) under one laboratory's measurement. A 4×4 k-mesh moved r²SCAN's formation energies of seven defects by up to 0.03 eV (about 1%) in a stack on Si that is 12 Å wide, and a Si vacancy's by 0.18 eV (about 5%) in one of 11 Å. The search for forms had one round unless the method says two, and it can miss a lower one, above all in a glass. After one round, a harder search put some charge over 0.1 eV lower in r²SCAN in 18 of 70 random defects, by 0.55 eV on average (19% of those formation energies) and up to 1.3. After two, a third round did so in 8 of 50 others, by 0.47 eV on average (23% of those formation energies) and up to 1.0. A state with fewer than two unpaired electrons had our DFT code's light search for lower electronic states, and its standard one lowered none of 180 such states. In 139 defects, VASP's r²SCAN levels on the same structures differed by 0.02 eV on average (0.8% of the first layer's HSE06 gap). In 73 cases drawn at random, a wider search from another seed found a passivated form over 0.1 eV lower in r²SCAN for 21, by up to 3.44 eV (74% of its binding energy). In 69 cases, VASP's r²SCAN binding energy on the same structures differed by 0.03 eV on average (0.5%).", "notes": ["In HSE06's charge +2 the passivant has left the vacancy's neighbours, and bonds only to O150 and O201. That charge's energies and levels are those of the open vacancy with the passivant beside it.", "In HSE06's charge +1 the passivant has left the vacancy's neighbours, and bonds only to O150 and O201. That charge's energies and levels are those of the open vacancy with the passivant beside it.", "The lone interstitial: In HSE06's charge +1 it brings the new bonds Ge56–H213 and Si64–H213. In HSE06's charge −1 it brings the new bond Si68–H213.", "At a level outside the gap of Si₀.₂₅Ge₀.₇₅, one of the two charges would in time give its carrier to those bands. It stays at the defect here, since this thin cell's gap is wider or its own atoms hold it.", "Bare: The defect may have further levels in its own layer's wider gap, since a charge whose orbital lies in the bands of Si₀.₂₅Ge₀.₇₅ can't be kept on it here.", "With the passivant: The defect may have further levels in its own layer's wider gap, since a charge whose orbital lies in the bands of Si₀.₂₅Ge₀.₇₅ can't be kept on it here."], "conventions": "Edges, levels and orbitals count from each functional's own valence edge of Si₀.₂₅Ge₀.₇₅, where that layer comes nearest to the bare defect, though a lone interstitial inside that layer counts from the edge at its own place. A built-in field makes that edge vary with depth, which moves any energy that changes the charge. A binding energy is what it takes to remove the passivant, and a reaction energy is negative where passivation gives energy off. An energy at an edge or at mid-gap has the Fermi level there in Si₀.₂₅Ge₀.₇₅, and each defect in its lowest held charge. Atoms keep their numbers in the clean stack, added ones follow those, and z runs across the layers. Each near atom is at its periodic image nearest the defect, so a bond may cross the cell's edge. An IAO charge is an atom's charge in our DFT code's intrinsic atomic orbitals.", "band_edges_eV": {"HSE06": {"Si₀.₂₅Ge₀.₇₅": {"valence": 0.0, "conduction": 0.83}, "amorphous SiO₂": {"valence": -4.35, "conduction": 3.12}}, "HISS": {"Si₀.₂₅Ge₀.₇₅": {"valence": 0.0, "conduction": 1.11}, "amorphous SiO₂": {"valence": -4.92, "conduction": 3.62}}, "TASK": {"Si₀.₂₅Ge₀.₇₅": {"valence": 0.0, "conduction": 0.82}, "amorphous SiO₂": {"valence": -4.1, "conduction": 4.4}}, "r²SCAN": {"Si₀.₂₅Ge₀.₇₅": {"valence": 0.0, "conduction": 0.48}, "amorphous SiO₂": {"valence": -3.72, "conduction": 2.64}}, "G₀W₀ from HSE06, in the bulk crystal, on HSE06's scale, with no like correction to the defect's levels": {"known_error": "G₀W₀'s edges aren't shown to be better than the hybrids'. It has no vertex terms or vibrations, its gap of Si is 1.41 eV, or 26% over the 1.12 measured at room temperature, and a start from r²SCAN made seven crystals' gaps 6 to 15% narrower.", "Si₀.₂₅Ge₀.₇₅": {"valence": -0.53, "conduction": 0.48}}}, "binding_energy_eV": {"against 2 free H atoms": {"with both in charge 0": {"HSE06": 4.53, "HISS": 4.65, "r²SCAN": 4.69}, "at the valence edge": {"HSE06": 4.53, "HISS": 4.65, "r²SCAN": 4.69}, "at mid-gap": {"HSE06": 4.53, "HISS": 4.65, "r²SCAN": 4.69}, "at the conduction edge": {"HSE06": 4.53, "HISS": 4.65, "r²SCAN": 4.69}}, "against 2 separate atoms of interstitial H, as found at one place 8.6 Å into the Si₀.₂₅Ge₀.₇₅": {"at the valence edge, where HSE06 gives that the charge +1": {"HSE06": 2.29, "r²SCAN": 2.6}, "at mid-gap, where HSE06 gives that the charge −1": {"HSE06": 2.86, "r²SCAN": 2.8}, "at the conduction edge, where HSE06 gives that the charge −1": {"HSE06": 2.02, "r²SCAN": 2.32}}}, "reaction_energy_at_mid-gap_eV": {"exchanging atoms with H₂ molecules": {"HSE06": 0.0, "HISS": -0.13, "r²SCAN": -0.02}}, "effect on the gap of Si₀.₂₅Ge₀.₇₅": {"bare, it is neutral across the gap; with the passivant, it is neutral across the gap": ["HSE06", "HISS", "TASK", "r²SCAN"]}, "lowest_held_charges_as_the_Fermi_level_rises_through_that_gap": {"bare": {"HSE06": ["0"], "HISS": ["0"], "TASK": ["0"], "r²SCAN": ["0"]}, "passivated": {"HSE06": ["0"], "HISS": ["0"], "TASK": ["0"], "r²SCAN": ["0"]}}, "charge_transition_levels_eV": {"bare": {"0/−1, which are never the lowest together in HSE06": {"HSE06": 3.31, "HISS": 3.69, "TASK": 3.52, "r²SCAN": 3.03}, "0/−2": {"HSE06": 2.2, "HISS": 2.57, "TASK": 2.35, "r²SCAN": 1.94}, "−1/−2, which are never the lowest together in HSE06": {"HSE06": 1.09, "HISS": 1.46, "TASK": 1.18, "r²SCAN": 0.86}}, "passivated": {"+2/+1, which are never the lowest together in HSE06": {"HSE06": -0.04, "HISS": 0.08, "TASK": -0.49, "r²SCAN": -0.3}, "+2/0": {"HSE06": -1.54, "HISS": -1.53, "TASK": -2.3, "r²SCAN": -1.81}, "+1/0, which are never the lowest together in HSE06": {"HSE06": -3.05, "HISS": -3.15, "TASK": -4.11, "r²SCAN": -3.31}}}, "agreement_of_the_functionals": {"spread_of_the_binding_energy_at_mid-gap": "0.16 eV, or 4% of HSE06's binding energy", "all_give_the_reaction_with_the_elements_one_sign": true}, "bare_at_mid-gap_in_HSE06": [{"charge": "0", "net_spin_moment_mu_B": 0, "atoms": [{"atom": "Si105", "bonds_angstrom": {"O150": 1.641, "O209": 1.644, "Ge102": 2.418, "Si103": 2.432}, "bond_angles_degrees": [104.5, 105.2, 105.9, 108.1, 115.4, 116.9], "iao_charge": 1.05, "iao_charge_in_the_clean_stack": 1.49}, {"atom": "Si103", "bonds_angstrom": {"O201": 1.668, "Si96": 2.395, "Si105": 2.432, "Ge95": 2.502}, "bond_angles_degrees": [103.2, 104.1, 110.2, 110.6, 113.0, 115.4], "iao_charge": 0.52, "iao_charge_in_the_clean_stack": 1.08}], "distances_across_the_defect_angstrom": {"Si105–Si103": 2.43}, "new_bonds_angstrom": {"Si103–Si105": 2.43}, "largest_move_of_a_host_atom_angstrom": {"within 5 Å": 0.45, "beyond": 0.16}, "included_correction_for_periodic_images_eV": 0.0}], "passivated_in_HSE06": [{"charge": "+2", "net_spin_moment_mu_B": 0, "atoms": [{"atom": "H213", "bonds_angstrom": {"O150": 0.972}, "iao_charge": 0.43}, {"atom": "H214", "bonds_angstrom": {"O201": 0.983}, "iao_charge": 0.42}, {"atom": "Si105", "bonds_angstrom": {"O209": 1.63, "O150": 1.863, "Ge102": 2.411, "Si103": 2.423}, "bond_angles_degrees": [93.2, 104.9, 110.0, 112.7, 114.7, 121.1], "iao_charge": 0.94, "iao_charge_in_the_clean_stack": 1.49}, {"atom": "Si103", "bonds_angstrom": {"O201": 1.908, "Si96": 2.388, "Si105": 2.423, "Ge95": 2.479}, "bond_angles_degrees": [103.5, 106.8, 109.3, 110.6, 112.0, 114.0], "iao_charge": 0.34, "iao_charge_in_the_clean_stack": 1.08}], "distances_across_the_defect_angstrom": {"Si105–Si103": 2.42}, "new_bonds_angstrom": {"Si103–Si105": 2.42, "O150–H213": 0.97, "O201–H214": 0.98}, "largest_move_of_a_host_atom_angstrom": {"within 5 Å": 0.52, "beyond": 0.24}, "localised_orbitals": [{"eV": 0.51, "spin": "both", "filling": 0.0, "share_on_the_near_atoms": 0.53, "largest_shares": {"Si103": 0.21, "Si105": 0.11, "Si96": 0.05, "O201": 0.04}}], "included_correction_for_periodic_images_eV": 0.35}, {"charge": "+1", "net_spin_moment_mu_B": 1, "atoms": [{"atom": "H213", "bonds_angstrom": {"O150": 0.973}, "iao_charge": 0.44}, {"atom": "H214", "bonds_angstrom": {"O201": 0.965}, "iao_charge": 0.4}, {"atom": "Si105", "bonds_angstrom": {"O209": 1.636, "O150": 1.899, "Si103": 2.358, "Ge102": 2.389}, "bond_angles_degrees": [90.4, 105.7, 109.0, 112.4, 115.1, 123.9], "iao_charge": 0.93, "iao_charge_in_the_clean_stack": 1.49}, {"atom": "Si103", "bonds_angstrom": {"Si105": 2.358, "Si96": 2.36, "Ge95": 2.418}, "bond_angles_degrees": [109.9, 111.4, 118.1], "iao_charge": -0.03, "iao_charge_in_the_clean_stack": 1.08}, {"atom": "O201", "bonds_angstrom": {"H214": 0.965, "Si123": 1.618}, "bond_angles_degrees": [113.9], "iao_charge": -0.83, "iao_charge_in_the_clean_stack": -0.9}], "distances_across_the_defect_angstrom": {"Si105–Si103": 2.36}, "new_bonds_angstrom": {"Si103–Si105": 2.36, "O150–H213": 0.97, "O201–H214": 0.97}, "broken_bonds_angstrom": {"Si103–O201": 2.76}, "largest_move_of_a_host_atom_angstrom": {"within 5 Å": 0.7, "beyond": 0.62}, "hirshfeld_spins": {"Si103": 0.54}, "hyperfine_couplings_MHz": [{"atom": "Si103", "isotope": "Si-29", "isotropic": -287.2, "principal_values": [-427.1, -218.3, -216.3]}, {"atom": "O201", "isotope": "O-17", "isotropic": -71.1, "principal_values": [-82.6, -65.5, -65.3]}, {"atom": "Si105", "isotope": "Si-29", "isotropic": 26.0, "principal_values": [15.0, 29.4, 33.7]}, {"atom": "Ge85", "isotope": "Ge-73", "isotropic": -15.9, "principal_values": [-20.3, -13.9, -13.4]}], "localised_orbitals": [{"eV": -0.69, "spin": "up", "filling": 1.0, "share_on_the_near_atoms": 0.36, "largest_shares": {"Si103": 0.2, "Ge85": 0.04, "Si105": 0.04, "Ge95": 0.03}}, {"eV": 0.65, "spin": "down", "filling": 0.0, "share_on_the_near_atoms": 0.64, "largest_shares": {"Si103": 0.36, "Si105": 0.08}}], "included_correction_for_periodic_images_eV": 0.1}, {"charge": "0", "net_spin_moment_mu_B": 0, "atoms": [{"atom": "H213", "bonds_angstrom": {"Si103": 1.484}, "iao_charge": -0.14}, {"atom": "H214", "bonds_angstrom": {"Si105": 1.479}, "iao_charge": -0.14}, {"atom": "Si105", "bonds_angstrom": {"H214": 1.479, "O150": 1.619, "O209": 1.651, "Ge102": 2.427}, "bond_angles_degrees": [106.3, 106.4, 106.7, 107.0, 110.7, 119.8], "iao_charge": 1.18, "iao_charge_in_the_clean_stack": 1.49}, {"atom": "Si103", "bonds_angstrom": {"H213": 1.484, "O201": 1.655, "Si96": 2.349, "Ge95": 2.454}, "bond_angles_degrees": [102.9, 107.7, 108.2, 108.9, 109.9, 118.9], "iao_charge": 0.72, "iao_charge_in_the_clean_stack": 1.08}], "distances_across_the_defect_angstrom": {"Si105–Si103": 4.1}, "new_bonds_angstrom": {"Si103–H213": 1.48, "Si105–H214": 1.48}, "largest_move_of_a_host_atom_angstrom": {"within 5 Å": 1.0, "beyond": 0.12}, "included_correction_for_periodic_images_eV": 0.0, "near_atoms_angstrom": {"Si105": [0.77, -0.68, 0.7], "H213": [-0.6, 0.83, -0.96], "O150": [-0.75, -0.7, 1.24], "O209": [1.32, 0.87, 0.87], "Ge102": [1.26, -1.34, -1.58], "H214": [1.53, -1.6, 1.58], "Si103": [-1.47, 1.81, -1.66], "Si119": [-2.07, -1.28, 1.94], "Si113": [2.9, 1.19, 0.96], "O186": [-1.47, 2.47, 2.01], "O201": [-2.07, 2.87, -0.53], "O158": [3.57, -0.22, 0.53], "H106": [2.36, -2.42, -1.37], "O193": [-3.13, -0.07, 2.07], "Si123": [-1.96, 3.57, 0.92], "Ge95": [-3.03, 0.38, -2.89], "Si96": [-0.16, 3.05, -3.16], "O174": [2.36, -0.02, 4.36], "O178": [1.3, -4.92, 1.43], "O155": [4.87, -2.45, 0.74], "O205": [1.27, -4.26, 3.99]}}], "hydrogen's_vibrations_in_r²SCAN": {"charge": "0", "stretches_with_only_that_bond's_atoms_moving_per_cm": [{"bond": "Si105–H214", "length_angstrom": 1.479, "with_H": {"harmonic": 2219, "anharmonic_fundamental": 2149}, "with_D": {"harmonic": 1597, "anharmonic_fundamental": 1560}}], "harmonic_modes_of_its_H_with_all_other_atoms_held_per_cm": [608, 739, 749, 856, 2182, 2184], "their_zero_point_energy_eV": {"H": 0.454, "D": 0.321}}, "higher_forms_with_the_passivant": {"charge +2": {"r²SCAN": [{"eV_higher": 0.1, "net_spin_moment_mu_B": 0, "new_bonds_angstrom": {"Si103–Si105": 2.43, "O201–H213": 0.99, "O209–H214": 0.98}}, {"eV_higher": 0.27, "net_spin_moment_mu_B": 0, "new_bonds_angstrom": {"Si103–Si105": 2.44, "O186–H214": 1.03, "O209–H213": 0.99}}, {"eV_higher": 0.71, "net_spin_moment_mu_B": 0, "new_bonds_angstrom": {"Si103–Si105": 2.42, "O186–H213": 1.02, "O193–H214": 1.05}}]}, "charge 0": {"r²SCAN": [{"eV_higher": 0.56, "net_spin_moment_mu_B": 0, "new_bonds_angstrom": {"Si103–H214": 1.49, "Si105–H213": 1.47}}, {"eV_higher": 2.23, "net_spin_moment_mu_B": 0, "new_bonds_angstrom": {"Si105–H214": 1.48, "O201–H213": 0.97}}, {"eV_higher": 3.03, "net_spin_moment_mu_B": 0, "new_bonds_angstrom": {"Si105–H213": 1.46, "O150–H214": 0.97}}, {"eV_higher": 3.06, "net_spin_moment_mu_B": 0, "new_bonds_angstrom": {"Si103–Si105": 2.35, "O150–H213": 0.97, "O201–H214": 1.01}, "broken_bonds_angstrom": {"Si103–O201": 2.98}}]}}, "run_times": ["r²SCAN relaxation in our DFT code, 73 runs (211 to 213 atoms): 55 to 1,708 s each on 16 vCPUs (AMD EPYC, AMD EPYC 9755, Intel Xeon, Intel Xeon 6975P-C, Intel Xeon Platinum 8488C).", "search of the defect's forms with the learned potential PET-MAD, 6 runs (211 to 213 atoms): 147 to 276 s each on 16 vCPUs (AMD EPYC, Intel Xeon).", "r²SCAN single point with a search for lower states in our DFT code, 10 runs (211 to 213 atoms): 140 to 776 s each on 16 vCPUs (AMD EPYC, Intel Xeon, Intel Xeon 6975P-C).", "r²SCAN rough single points on the proposed forms in our DFT code, 13 runs (211 to 213 atoms): 43 to 217 s each on 16 vCPUs (AMD EPYC, AMD EPYC 9755, AMD EPYC 9R45, Intel Xeon, Intel Xeon 6975P-C).", "relaxations with a learned potential, and not DFT, 15 runs (211 to 213 atoms): 3 to 12 s each on one shared H100.", "HSE06 relaxation in our DFT code, 8 runs (211 to 213 atoms): 267 to 1,423 s each on 16 vCPUs (AMD EPYC, AMD EPYC 9755, Intel Xeon, Intel Xeon 6975P-C).", "HSE06 single point with a search for lower states in our DFT code (212 atoms): 38 s on one H200.", "HSE06 relaxation in our DFT code, 5 runs (211 to 213 atoms): 522 to 1,024 s each on 32 vCPUs (Intel Xeon).", "HSE06 single point with a search for lower states in our DFT code, 9 runs (211 to 213 atoms): 597 to 1,230 s each on 32 vCPUs (AMD EPYC, Intel Xeon).", "HISS single point with a search for lower states in our DFT code, 6 runs (211 to 213 atoms): 710 to 2,046 s each on 32 vCPUs (AMD EPYC, Intel Xeon).", "HISS single point with a search for lower states in our DFT code (212 atoms): 64 s on one H100.", "TASK single point with a search for lower states in our DFT code, 7 runs (211 to 213 atoms): 139 to 576 s each on 16 vCPUs (AMD EPYC, AMD EPYC 9755, Intel Xeon).", "r²SCAN displacements of hydrogen in our DFT code (213 atoms): 1,940 s on 16 vCPUs (Intel Xeon)."]}